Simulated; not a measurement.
{"material": "amorphous SiO₂/largely crystalline HfO₂ with an oxide layer of 50% Ba and 50% Sc", "family": "dipole layers between amorphous silica and largely crystalline hafnia", "design": {"dopant": "Sc", "codopant": "Ba", "share": 50}, "added_cations_1e14_per_cm2": {"Ba": 3.63, "Sc": 3.63}, "method": "Learned potentials made this structure. NEP89 quenched the two films, and PET-MAD relaxed them, and then, with every mass set to 25 u, melted the middle of the stack at 5000 K, held it at 3200 K for 4.5 ps, cooled it to 1400 K in 9 ps and then to 100 K, and relaxed it. r²SCAN at 500 eV (PAW, Γ point, dipole correction) then relaxed it for up to 12 steps, towards 0.12 eV/Å. Atoms tagged 0 stayed where the potentials put them, and those tagged 2 moved as one body. The undoped stacks' and crystalline oxides' values were calculated beforehand in the DFT code, with the same PAW files. A threshold shift is the vacuum step of a blank, which is the same stack with a layer of HfO₂, less this stack's.", "check_against_measurements": "This method missed its check: for six elements, differences between mean shifts were 0.32 V off, where 0.25 was allowed and predicting no change gives 0.44. That supports a large change's direction, and not its size. The other quantities are unchecked. No measured shift was compared for Ba. Measured with Sc alone, in other stacks: −0.05 V for a whole film of its oxide, with fixed charge taken out (Adachi et al., ECS Transactions 11(4), 157, 2007).", "limits": "There is no silicon channel, gate metal or fixed charge, and the layer was put at the interface by hand. The potentials have no explicit long-range electrostatics. PET-MAD's energies favour large dipoles more than r²SCAN's do, so it probably exaggerates differences between layers. The slab's free faces can set its gap. The melt's height is fixed by an assumed volume for each oxide, which the added thickness mostly repeats.", "note": "This is one small glass. Its step scatters from glass to glass by 0.6 to 1.2 V, depending on the layer, so only the mean of many is a prediction. A state's shares are as the DFT code divides it among the atoms, and another division would give other shares.", "zero_of_the_shifts": "The blank only adds HfO₂ to HfO₂, which should shift nothing, yet its vacuum step lies 0.26 ± 0.05 V from that of the stack with no layer, for an unknown cause. So the zero of these shifts is unsure by about that much, and those from the blank were mostly more negative than the measured ones.", "threshold_shift_of_all_cells_V": {"mean": -0.88, "standard_error": 0.081, "cells": 128, "mean_from_the_stack_with_no_layer": -0.615}, "r2SCAN": {"vacuum_step_hafnia_less_silica_eV": -1.101, "slab_gap_eV": 4.152, "highest_filled_state_shares": {"O": 0.93, "Si": 0.0, "Hf": 0.04, "Ba": 0.01, "Sc": 0.02}, "lowest_empty_state_shares": {"O": 0.38, "Si": 0.0, "Hf": 0.62, "Ba": 0.0, "Sc": 0.0}, "threshold_shift_V": -0.287, "largest_force_left_eV_per_angstrom": 0.078, "dopants": {"Ba": {"effective_coordination_number": 5.19, "oxygen_bond_angstrom": 2.658, "share_of_its_oxygens_on_Si": 0.72, "share_of_its_oxygens_on_Hf": 0.33}, "Sc": {"effective_coordination_number": 5.48, "oxygen_bond_angstrom": 2.106, "share_of_its_oxygens_on_Si": 0.2, "share_of_its_oxygens_on_Hf": 0.85}}, "Si_O_Si_bridges": 42, "oxygens_on_one_Si": 11, "O_O_bonds": 0}, "structure_from_the_learned_potentials": {"cell_angstrom": [10.5, 10.5, 29.0], "elements": "O O O Si O O Si Si O O O O O O Si O O Si Si O O O Si O O Si Si Si Si O O O Si Si O O O O O O O O O Si O Si O O O O O O Si Si Si O Si O Si O Si O O Si O Si Si O O O O O O O Hf O O O Hf O O O Hf O O O O Hf Hf Hf O Hf Hf Hf O Hf Hf O Hf O Hf Hf O O O Hf Hf O O O O O Hf O O O Hf O O O Hf Hf O Hf O Hf Hf O O O O O O O O O Hf O O O O O O O Ba Sc O O O O Ba O Ba Sc O Ba O O Sc O Sc O", "tags": "001010111011001110000110000011110101011110001100110011000111111100001100212122211211121222112121112111212212211112122212222121111112221122221212111111111111111111", "positions_angstrom": [[1.993, 1.491, 8.768], [4.124, 2.274, 7.371], [3.472, 9.724, 10.208], [9.264, 4.665, 5.846], [8.605, 8.875, 9.975], [5.684, 2.677, 5.339], [4.688, 10.202, 9.387], [3.658, 4.165, 11.151], [8.034, 0.881, 10.122], [8.797, 4.752, 7.401], [4.034, 9.257, 14.446], [0.701, 5.733, 9.548], [2.145, 7.383, 7.831], [10.11, 0.345, 8.523], [6.341, 5.541, 10.169], [0.312, 9.568, 12.341], [3.429, 3.477, 9.686], [0.971, 0.713, 7.76], [4.201, 2.12, 5.765], [4.209, 0.537, 5.403], [8.827, 8.846, 5.856], [8.191, 3.148, 12.51], [8.704, 10.278, 9.113], [0.707, 1.694, 6.477], [6.186, 9.282, 5.836], [2.077, 8.446, 6.598], [9.853, 7.606, 6.166], [4.667, 9.713, 6.224], [6.552, 0.691, 10.743], [2.452, 8.203, 12.611], [7.574, 5.221, 11.224], [6.541, 4.643, 8.854], [0.854, 7.152, 8.795], [8.689, 4.01, 11.251], [7.365, 2.613, 7.47], [4.944, 5.233, 10.937], [4.688, 10.034, 7.812], [6.153, 9.572, 10.161], [0.38, 6.79, 12.031], [1.034, 8.235, 10.069], [1.935, 8.198, 15.419], [10.065, 7.369, 7.792], [2.804, 2.816, 5.192], [7.881, 3.848, 8.388], [5.29, 1.207, 9.822], [8.808, 2.474, 13.874], [1.689, 9.894, 7.203], [1.978, 3.761, 7.469], [10.228, 4.362, 11.564], [6.539, 7.087, 9.772], [3.549, 8.567, 5.923], [7.71, 10.076, 7.859], [3.025, 8.022, 14.154], [0.814, 5.482, 11.163], [2.926, 2.761, 8.338], [8.186, 3.61, 5.173], [1.425, 3.113, 6.084], [6.299, 0.762, 12.274], [0.254, 0.058, 13.702], [9.621, 1.185, 13.336], [7.193, 8.309, 10.633], [9.601, 3.567, 14.8], [7.596, 1.982, 14.831], [1.045, 8.254, 11.724], [9.304, 6.249, 5.43], [7.235, 2.443, 5.848], [7.643, 9.903, 6.249], [7.726, 0.898, 5.557], [8.662, 3.419, 9.736], [2.33, 5.068, 11.485], [0.268, 4.088, 5.513], [0.856, 7.983, 5.614], [8.342, 4.771, 23.774], [6.477, 10.472, 19.191], [1.798, 3.018, 23.398], [8.93, 6.409, 18.388], [8.34, 1.272, 23.77], [0.326, 10.019, 22.013], [9.712, 8.268, 22.299], [4.406, 2.573, 19.08], [3.79, 1.132, 16.494], [0.324, 3.02, 22.011], [3.203, 6.579, 19.497], [1.824, 1.546, 19.733], [7.736, 5.119, 16.059], [3.049, 10.026, 21.815], [0.917, 6.782, 17.623], [1.798, 10.019, 23.4], [1.798, 6.518, 23.394], [7.049, 6.519, 23.402], [9.471, 3.66, 17.685], [2.688, 3.324, 19.784], [4.464, 8.271, 22.297], [2.142, 10.054, 19.535], [3.092, 8.271, 23.766], [5.462, 8.698, 18.674], [7.612, 6.217, 19.838], [3.704, 7.766, 17.724], [7.045, 3.018, 23.399], [1.64, 0.773, 14.014], [8.602, 3.021, 19.436], [10.07, 4.973, 16.226], [0.65, 1.27, 23.826], [4.41, 8.03, 20.246], [3.093, 4.768, 23.765], [9.712, 1.269, 22.299], [8.361, 9.825, 19.535], [5.901, 8.273, 23.827], [5.574, 3.018, 22.009], [5.618, 3.171, 16.775], [9.284, 1.178, 20.085], [9.654, 8.257, 20.225], [5.348, 1.248, 17.829], [3.051, 6.521, 21.811], [4.266, 4.887, 20.221], [5.577, 6.521, 22.012], [4.46, 1.268, 22.299], [0.651, 4.772, 23.824], [8.874, 9.069, 17.618], [8.3, 10.019, 21.816], [7.048, 10.019, 23.399], [9.71, 4.77, 22.299], [8.343, 8.269, 23.772], [0.108, 8.64, 16.555], [0.652, 8.266, 23.825], [0.186, 6.585, 19.508], [7.711, 6.997, 16.707], [3.929, 10.282, 18.839], [7.428, 2.02, 18.118], [1.411, 9.769, 17.687], [6.98, 4.324, 19.52], [8.299, 6.519, 21.816], [0.327, 6.518, 22.005], [5.9, 4.769, 23.824], [5.548, 9.784, 16.903], [9.459, 4.897, 20.242], [4.463, 4.769, 22.295], [5.898, 1.268, 23.825], [3.046, 3.015, 21.812], [3.091, 1.271, 23.775], [1.46, 4.809, 15.804], [8.296, 3.023, 21.815], [1.627, 5.107, 19.801], [5.579, 10.02, 22.006], [2.951, 2.925, 14.945], [5.278, 4.414, 18.338], [3.457, 5.128, 17.855], [7.123, 8.094, 12.187], [10.11, 9.718, 14.945], [3.62, 6.551, 14.527], [7.088, 9.898, 14.311], [7.107, 8.198, 19.853], [6.133, 5.983, 13.607], [7.618, 3.132, 16.447], [9.601, 6.949, 15.808], [3.572, 0.511, 12.32], [1.726, 7.972, 19.888], [6.685, 7.65, 15.263], [2.64, 6.346, 16.431], [3.911, 3.207, 12.388], [3.488, 9.695, 16.47], [6.215, 6.572, 18.18]]}, "structure_after_r2SCAN": {"cell_angstrom": [10.5, 10.5, 29.0], "elements": "O O O Si O O Si Si O O O O O O Si O O Si Si O O O Si O O Si Si Si Si O O O Si Si O O O O O O O O O Si O Si O O O O O O Si Si Si O Si O Si O Si O O Si O Si Si O O O O O O O Hf O O O Hf O O O Hf O O O O Hf Hf Hf O Hf Hf Hf O Hf Hf O Hf O Hf Hf O O O Hf Hf O O O O O Hf O O O Hf O O O Hf Hf O Hf O Hf Hf O O O O O O O O O Hf O O O O O O O Ba Sc O O O O Ba O Ba Sc O Ba O O Sc O Sc O", "tags": "001010111011001110000110000011110101011110001100110011000111111100001100212122211211121222112121112111212212211112122212222121111112221122221212111111111111111111", "positions_angstrom": [[1.993, 1.491, 8.768], [4.124, 2.274, 7.371], [3.439, 9.749, 10.177], [9.264, 4.665, 5.846], [8.6, 8.894, 9.974], [5.684, 2.677, 5.339], [4.676, 10.207, 9.381], [3.687, 4.205, 11.117], [8.023, 0.902, 10.097], [8.797, 4.752, 7.401], [4.083, 9.238, 14.255], [0.714, 5.734, 9.543], [2.145, 7.383, 7.831], [10.11, 0.345, 8.523], [6.34, 5.585, 10.095], [0.362, 9.587, 12.239], [3.44, 3.483, 9.675], [0.971, 0.713, 7.76], [4.201, 2.12, 5.765], [4.209, 0.537, 5.403], [8.827, 8.846, 5.856], [8.133, 3.167, 12.418], [8.703, 10.289, 9.11], [0.707, 1.694, 6.477], [6.186, 9.282, 5.836], [2.077, 8.446, 6.598], [9.853, 7.606, 6.166], [4.667, 9.713, 6.224], [6.544, 0.707, 10.716], [2.52, 8.205, 12.418], [7.592, 5.266, 11.13], [6.533, 4.638, 8.817], [0.854, 7.152, 8.795], [8.691, 4.046, 11.201], [7.365, 2.613, 7.47], [4.942, 5.292, 10.866], [4.688, 10.034, 7.812], [6.136, 9.581, 10.146], [0.405, 6.82, 11.994], [1.005, 8.266, 10.002], [1.95, 8.192, 15.172], [10.065, 7.369, 7.792], [2.804, 2.816, 5.192], [7.881, 3.848, 8.388], [5.275, 1.215, 9.805], [8.845, 2.441, 13.706], [1.689, 9.894, 7.203], [1.978, 3.761, 7.469], [10.219, 4.393, 11.563], [6.547, 7.117, 9.657], [3.549, 8.567, 5.923], [7.71, 10.076, 7.859], [3.082, 8.009, 13.947], [0.826, 5.493, 11.157], [2.926, 2.761, 8.338], [8.186, 3.61, 5.173], [1.425, 3.113, 6.084], [6.3, 0.78, 12.246], [0.277, 0.095, 13.562], [9.72, 1.244, 13.076], [7.176, 8.306, 10.58], [9.616, 3.538, 14.629], [7.698, 1.855, 14.676], [1.074, 8.271, 11.637], [9.304, 6.249, 5.43], [7.235, 2.443, 5.848], [7.643, 9.903, 6.249], [7.726, 0.898, 5.557], [8.694, 3.422, 9.707], [2.334, 5.056, 11.476], [0.268, 4.088, 5.513], [0.856, 7.983, 5.614], [8.404, 4.673, 23.485], [6.505, 10.403, 18.947], [1.86, 2.92, 23.109], [8.983, 6.302, 18.096], [8.402, 1.174, 23.48], [0.388, 9.922, 21.723], [9.774, 8.171, 22.01], [4.454, 2.496, 18.826], [3.818, 1.097, 16.277], [0.386, 2.923, 21.721], [3.269, 6.497, 19.218], [1.873, 1.454, 19.483], [7.771, 5.073, 15.831], [3.111, 9.928, 21.525], [0.924, 6.738, 17.34], [1.86, 9.921, 23.111], [1.86, 6.42, 23.104], [7.111, 6.421, 23.112], [9.518, 3.6, 17.452], [2.732, 3.229, 19.507], [4.526, 8.173, 22.007], [2.178, 9.956, 19.296], [3.154, 8.173, 23.477], [5.494, 8.638, 18.404], [7.667, 6.139, 19.56], [3.733, 7.714, 17.458], [7.107, 2.92, 23.109], [1.668, 0.765, 13.942], [8.654, 2.935, 19.187], [10.08, 4.991, 16.031], [0.712, 1.172, 23.537], [4.466, 7.942, 19.971], [3.155, 4.67, 23.475], [9.774, 1.171, 22.009], [8.384, 9.75, 19.274], [5.963, 8.175, 23.537], [5.636, 2.92, 21.719], [5.692, 3.105, 16.529], [9.35, 1.082, 19.814], [9.698, 8.165, 19.93], [5.406, 1.19, 17.572], [3.113, 6.423, 21.521], [4.313, 4.797, 19.933], [5.639, 6.423, 21.722], [4.522, 1.17, 22.009], [0.713, 4.674, 23.535], [8.857, 8.986, 17.348], [8.362, 9.922, 21.526], [7.11, 9.921, 23.109], [9.772, 4.672, 22.01], [8.405, 8.171, 23.483], [0.112, 8.607, 16.307], [0.714, 8.169, 23.536], [0.241, 6.498, 19.231], [7.729, 6.955, 16.472], [3.95, 10.201, 18.581], [7.492, 1.934, 17.886], [1.432, 9.699, 17.45], [7.035, 4.247, 19.254], [8.361, 6.421, 21.527], [0.389, 6.421, 21.715], [5.962, 4.671, 23.534], [5.573, 9.752, 16.658], [9.521, 4.811, 19.962], [4.525, 4.671, 22.005], [5.96, 1.171, 23.536], [3.108, 2.917, 21.522], [3.153, 1.173, 23.485], [1.446, 4.829, 15.541], [8.358, 2.925, 21.525], [1.691, 5.024, 19.491], [5.641, 9.922, 21.716], [2.938, 2.934, 14.833], [5.332, 4.354, 18.07], [3.513, 5.069, 17.542], [7.092, 8.017, 12.116], [10.071, 9.775, 14.778], [3.652, 6.533, 14.306], [7.06, 9.803, 14.208], [7.151, 8.123, 19.569], [6.128, 5.777, 13.513], [7.716, 3.071, 16.236], [9.596, 6.947, 15.525], [3.591, 0.551, 12.27], [1.782, 7.871, 19.62], [6.594, 7.535, 15.097], [2.662, 6.328, 16.173], [4.01, 3.264, 12.348], [3.473, 9.673, 16.26], [6.24, 6.479, 17.952]]}, "run_times": ["melt and quench of 2 cells with the learned potential PET-MAD, 64 runs (162 atoms): 1,989 to 7,762 s each on 4 vCPUs (AMD EPYC, Intel Xeon).", "r²SCAN relaxation, 128 runs (162 atoms): 109 to 644 s each on 16 vCPUs (AMD EPYC, Intel Xeon).", "HSE06 single point, 4 runs (162 atoms): 524 to 730 s each on 16 vCPUs (AMD EPYC)."]}